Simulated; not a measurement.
{"formula": "Nb5Si3", "space_group": "I4/mcm", "property": "relaxed structure and ground state", "method": {"name": "r²SCAN", "program": "dft", "in_general": "The crystal is relaxed with density functional theory in a plane-wave PAW code, using r²SCAN, a meta-GGA functional, with spin. DFT starts from a learned potential's guess (PET-MAD or PET-OMat) where that lies near the starting structure, and from the starting structure too where the guess goes far. A few collinear magnetic orders are tried wherever a moment survives, and the relaxation keeps the starting symmetry unless such an order lowers it. All this is at 0 K, for perfectly ordered crystals, without zero-point energy, spin–orbit coupling, a Hubbard U or long-range dispersion forces."}, "structure": {"cell": {"a": 6.586, "c": 11.882}, "sites": [["Nb", "4c", 0, 0, 0], ["Nb", "16l", 0.1665, 0.6665, 0.1487], ["Si", "4a", 0, 0, 0.25], ["Si", "8h", 0.3713, 0.8713, 0]], "relaxed_in": "r²SCAN", "starting_structure": "a measured one from the Crystallography Open Database", "before_relaxation": {"space_group": "I4/mcm", "cell": {"a": 6.57, "c": 11.884}, "sites": [["Nb", "4c", 0, 0, 0], ["Nb", "16l", 0.166, 0.666, 0.15], ["Si", "4a", 0, 0, 0.25], ["Si", "8h", 0.375, 0.875, 0]]}}, "values": {"volume_Å3_per_atom": 16.11, "density_g_per_cm3": 7.07, "formation_energy_eV_per_atom": -0.738, "cohesive_energy_eV_per_atom": 6.51, "band_gap_eV": 0.0, "magnetic_order": "none"}, "measured": ["Measured at an unlisted temperature: a = 6.570 Å and c = 11.884 Å (Monatshefte für Chemie 86, 859, 1955; COD 1528784). The relaxed volume is 0.5% larger. In the measured cell, the relaxed fractional coordinates put every atom within 0.04 Å of its measured place. One Si atom's nearest Si in the measured crystal lies at 2.32 Å, and in the relaxed one those two lie 2.40 Å apart. Either the calculation or the measurement may be at fault, since published coordinates are often much less sure than the cell."], "notes_on_the_results": {"notes": ["Relaxed Nb₅Si₃: space group I4/mcm, 16 atoms in the primitive cell, 16.11 Å³ per atom, 7.07 g/cm³", "Neighbours: Nb1 has 6 Si (4 at 2.59 and 2 at 2.97 Å) and 8 Nb at 3.03 Å. Nb2 has 5 Si (1 at 2.60, 2 at 2.64 and 2 at 2.73 Å) and 11 Nb at 2.87 to 3.53 Å. Si1 has 10 Nb (8 at 2.73 and 2 at 2.97 Å). Si2 has 1 Si at 2.40 Å and 8 Nb (2 at 2.59, 2 at 2.60 and 4 at 2.64 Å).", "Formation energy: −0.738 eV per atom, from bcc Nb (space group Im-3m) and Si (space group Fd-3m).", "Cohesive energy: 6.51 eV per atom, from free atoms. The elements' own are Nb 6.43, Si 4.67. The calculated values leave out spin–orbit coupling, which lowers the cohesive energy of this crystal by 0.06 eV per atom, to 6.45. That estimate has only the changes in the elements' own cohesive energies.", "Magnetism: no moments. No lower state came from starting with parallel spins.", "Band gap (r²SCAN): none, so it is a metal. The density of states at the Fermi level, averaged over about 0.1 eV, is 0.37 per eV per atom."]}, "run_times": {"this_calculation": ["r²SCAN single point, 4 runs (16 atoms): from 7 s (147 k-points, light settings) to 14 s (147 k-points, spin-polarised, light settings) on 4 vCPUs (AMD EPYC), summing to 46 s.", "r²SCAN single point (16 atoms, 432 k-points): 6 s on 16 vCPUs (AMD EPYC).", "r²SCAN relaxation (16 atoms, 144 k-points, 5 steps): 7 s on 16 vCPUs (AMD EPYC).", "r²SCAN single point with band energies (16 atoms, 200 k-points, bands at 90 k-points): 11 s on 16 vCPUs (AMD EPYC).", "Together these used 9.5 vCPU-minutes."]}}